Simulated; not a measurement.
{"step": "Rh(cyclo[CCHCHCHCH])(C2H4)2* → Rh(C2H4)2* + cyclo[CCHCHCHCH]*", "face": "MnP-type RhSi(011)", "about": "Part of a network of reactions for the thermal atomic layer deposition of RhSi on itself. The slab was cut from the crystal at rev-vdW-DF2's lattice (a = 5.570, b = 3.107, c = 6.393 Å), and is 7.0 Å thick, with its lowest 50% of atoms held and Si outermost. In rev-vdW-DF2 it had the lowest surface energy of 38 endings of 9 low-index faces that aren't polar, each in its smallest cell, at chemical potentials midway between those of the film's equilibria with its two neighbouring solids. In rev-vdW-DF2's tests of this slab with Cl, CO and an adatom, a finer k-mesh than the energies' moved an energy of adsorption by up to 0.02 eV (1.2%), and more held layers by 0.05 eV (3.8%), where the percentages are of those energies' mean size. The film is taken to be this form of the crystal, though it may grow in another, or be amorphous.", "method": "Plane-wave PAW DFT in our DFT code. rev-vdW-DF2 made the structures and vibrations, from starts that learned potentials proposed, and r²SCAN+rVV10, optB88-vdW and RPBE are single points on those structures. optB88-vdW is close kin to rev-vdW-DF2, so their agreement shows little, and RPBE has no dispersion, so it binds large fragments too weakly. A star marks what is adsorbed. Each fragment is alone in its cell on a clean face, where a film that grows is crowded and rough. Energies are electronic, with no zero-point energy unless they say so. The slab is Rh48Si48, with its lowest 48 atoms held, in a cell of 1.58 nm² by 25 Å, with a dipole correction. Its k-mesh is 2×2 shifted for structures and 2×2 shifted for energies, which are extrapolated from a Gaussian smearing of 0.2 eV. Each energy had a search for lower electronic states. rev-vdW-DF2's also tested for a magnet, and the other methods have spin only where it found one. Wavenumbers are with the slab held still, so by the reduced mass the stretch of a bond to one of its atoms is too low, by up to about half where that atom is much the lighter. Reactants and products are each at their lowest found, and apart, from runs that aren't among those timed here. Atoms count as bonded within 1.22 times the sum of their covalent radii plus 0.1 Å, and hollows of different stacking aren't told apart.", "search": "The learned potential PET-MAD began 32 scans, and refined the lowest, which it also tried at 24 other places. Another learned potential climbed from 32 copies of the lowest tops. DFT tried 3 of the lowest paths, and a lower one may exist. Moves between sites and conformers are taken to be faster than the step. One calculator jumped between all these structures, which is the likely cause of any warning on its trajectory's energy.", "known_errors": ["Against 15 barriers of small molecules on Ru, Rh, Ir and NiAl, derived from measurements (three are those of functionals that match molecular beams, one of them RPBE), the mean absolute error was 0.41 eV (46% of the mean size) in rev-vdW-DF2, 0.50 (55%) in r²SCAN+rVV10, 0.35 (39%) in optB88-vdW and 0.16 (18%) in RPBE. On average rev-vdW-DF2 put the 7 from the gas 0.56 eV (77%) too low, the 5 splittings on the surface 0.29 eV (31%) too low and the 3 recombinations 0.28 eV (22%) too high. In rev-vdW-DF2, 29 differences between them of over 0.2 eV (0.87 on average) were 58% off, and 86% had the right sign. So rev-vdW-DF2 missed our pass mark (0.2 eV and 25%, with differences under 50% off and 85% right in sign). RPBE met it. Trends between faces are barely tested. No measured case had a halogen, a precursor or a large ligand, or was on Mo or a silicide.", "In all 26 whole reactions that were checked against tabulated enthalpies (of metal halides, carbonyls and RuO₄), all four methods put the way from the gaseous precursor to the film too far uphill, by a mean 1.6 to 1.9 eV a molecule (47% to 57% of the mean size). Their spread doesn't show this error, and how it's shared among the steps is unknown.", "A random 162 steps were searched again on PET-MAD alone, about three times as hard and from another seed. In rev-vdW-DF2 its top was over 0.1 eV lower (about 14% of a typical barrier) in 24, and that much higher in 11. Only 10 of the lower ones were converged saddles that lead to the products, and those were at most 0.5 eV lower.", "As a test of the program alone, VASP made r²SCAN+rVV10 single points on the same structures for 1099 steps of smaller fragments without spin. Its barriers differed from our DFT code's by a mean 0.004 eV (0.6% of their mean size), and by at most 0.03."], "outcome": "The top is a saddle that was converged on DFT's forces, with a negative curvature along its mode. DFT relaxations from its two sides gave the structures before and after it. Those could stop at 0.05 eV/Å, so either may be a shelf and no true minimum.", "top_above_the_reactants_eV": {"rev-vdW-DF2": 1.01, "r²SCAN+rVV10": 0.99, "optB88-vdW": 0.86, "RPBE": 0.93, "range": "0.15 eV, 16% of their mean size (0.15 eV without RPBE)"}, "reaction_energy_eV": {"rev-vdW-DF2": -0.36, "r²SCAN+rVV10": -0.46, "optB88-vdW": -0.42, "RPBE": -0.58, "range": "0.22 eV, 48% of their mean size (0.10 eV without RPBE)", "signs": "agree"}, "rates": {"about": "By transition-state theory, at kT/h over the highest in free energy of the top and the two sides, with no tunnelling, diffusion or count of equivalent paths. Where two fragments meet, a constant is per site, and is to be multiplied by both coverages. The adsorbate's atoms vibrate harmonically on a rigid slab, with imaginary modes and those under 50 cm⁻¹ raised to that, which understates the entropy of what is loosely bound.", "°C": [200, 300, 400], "forward": {"rev-vdW-DF2_zero_point_change_to_the_top_eV": -0.05, "rev-vdW-DF2_prefactor_over_the_top_at_300_°C_per_s": "1.9e+12", "log10_rate_constant_per_s": {"rev-vdW-DF2": [2.0, 3.8, 5.1], "r²SCAN+rVV10": [2.3, 4.0, 5.3], "optB88-vdW": [3.7, 5.2, 6.2], "RPBE": [2.9, 4.5, 5.7], "range": [1.7, 1.4, 1.1], "range_without_RPBE": [1.7, 1.4, 1.1]}}, "backward": {"rev-vdW-DF2_zero_point_change_to_the_top_eV": -0.08, "rev-vdW-DF2_prefactor_over_the_top_at_300_°C_per_s": "1.0e+12", "log10_rate_constant_per_s": {"rev-vdW-DF2": [-1.7, 0.6, 2.3], "r²SCAN+rVV10": [-2.6, -0.1, 1.7], "optB88-vdW": [-0.8, 1.4, 3.0], "RPBE": [-3.3, -0.6, 1.2], "range": [2.5, 2.0, 1.8], "range_without_RPBE": [1.8, 1.5, 1.3]}}}, "in_rev-vdW-DF2": {"apart": {"Rh(cyclo[CCHCHCHCH])(C2H4)2*": "Rh to 2 Rh and 2 Si; C to 1 Rh (×2); C to 1 Si", "Rh(C2H4)2*": "Rh to 4 Rh and 2 Si", "cyclo[CCHCHCHCH]*": "C to 1 Rh and 1 Si; C to 1 Si"}, "along_the_path": {"before": {"eV_against_the_top_on_the_structures_mesh": -0.2, "parting_Rh1–C21_Å": 2.16, "bonded": "Rh to 3 Rh and 3 Si; C to 1 Si (×3)"}, "top": {"eV_against_the_top_on_the_structures_mesh": 0.0, "parting_Rh1–C21_Å": 2.72, "bonded": "Rh to 3 Rh and 2 Si; C to 1 Si (×3)"}, "after": {"eV_against_the_top_on_the_structures_mesh": -0.03, "parting_Rh1–C21_Å": 3.05, "bonded": "Rh to 4 Rh and 2 Si; C to 1 Si (×3); C to 1 Rh (×2)"}}, "at_the_top": {"bonds_to_the_slab_Å": {"Rh1–Si(s)": [2.49, 2.53], "Rh1–Rh(s)": [2.75, 2.79, 2.83], "C5–Si(s)": [1.91], "C11–Si(s)": [1.92], "C14–Si(s)": [1.84]}, "own_bonds_Å": {"Rh1–C2": 2.16, "C2–C5": 1.53, "Rh1–C8": 2.13, "C8–C11": 1.51, "C14–C15": 1.43, "C15–C17": 1.43, "C17–C19": 1.4, "C14–C21": 1.44, "C19–C21": 1.42}, "bader_charge_e": -2.28, "bader_charges_e": {"Rh1": 0.04, "C2": -0.13, "C5": -0.65, "C8": -0.1, "C11": -0.61, "C14": -0.74, "C15": -0.1, "C17": -0.05, "C19": -0.05, "C21": -0.1}, "work_function_eV": {"clean": 4.84, "with_it": 4.68}, "d_band_centre_of_the_bonded_atoms_when_clean_eV": -2.07, "largest_move_of_a_slab_atom_Å": 0.38, "wavenumbers_cm-1": "18 75 87 98 123 134 153 156 166 175 211 227 240 287 327 433 460 533 541 569 611 618 628 640 686 708 727 761 804 838 847 932 943 952 965 991 997 1002 1018 1044 1068 1119 1128 1145 1187 1196 1254 1278 1363 1375 1376 1393 1398 1403 2898 2928 2933 2946 2958 2973 2986 2995 3031 3035 3116 3133", "structure_Å": "Rh1 0.00 0.00 1.05; C2 -0.73 1.56 2.34; H3 -0.54 1.23 3.37; H4 -0.13 2.46 2.17; C5 -2.23 1.82 2.14; H6 -2.85 1.04 2.60; H7 -2.53 2.79 2.58; C8 1.36 -0.22 2.67; H9 1.78 0.77 2.88; H10 0.70 -0.54 3.50; C11 2.38 -1.25 2.27; H12 2.14 -2.27 2.60; H13 3.42 -1.01 2.56; C14 -3.06 -2.12 1.73; C15 -3.12 -3.54 1.86; H16 -4.03 -4.15 1.83; C17 -1.86 -4.01 2.35; H18 -1.63 -5.04 2.63; C19 -1.03 -2.90 2.57; H20 -0.05 -2.92 3.04; C21 -1.75 -1.73 2.20; H22 -1.48 -0.70 2.47; Si(s) 0.32 -0.01 -1.42; Rh(s) -2.02 -0.29 -0.91; Rh(s) -0.30 2.19 -0.59; Rh(s) 0.05 -2.27 -0.58; Si(s) 2.14 -1.17 0.37; Si(s) -2.56 1.84 0.26; Si(s) -3.92 -1.43 0.26"}}, "doubts": ["Some of these results are doubtful; see the notes after them."], "notes_on_the_results": {"doubts": ["Rh(cyclo[CCHCHCHCH])(C2H4)2* has a ring that lies on the slab, and holds its Rh by only one carbon, so it's well on the way to splitting.", "On a rigid slab the saddle has no imaginary mode, so its lowest one is left out of the rates."]}, "run_times": ["a search for a fragment's poses with the learned potential PET-MAD (118 atoms): 912 s on 16 vCPUs (AMD EPYC).", "a search for a step's saddles with the learned potential PET-MAD (118 atoms): 3,066 s on 16 vCPUs (AMD EPYC).", "rev-vdW-DF2 search for a saddle and its ends in our DFT code, with the learned potential PET-MAD choosing the steps (118 atoms): 1,154 s on 16 vCPUs (AMD EPYC).", "rev-vdW-DF2 relaxation of a slab in our DFT code (96 atoms): 34 s on 16 vCPUs (AMD EPYC).", "rev-vdW-DF2 single point on a slab in our DFT code, with a search for lower electronic states, 3 runs (96 to 118 atoms): 30 to 327 s each on 16 vCPUs (AMD EPYC).", "r²SCAN+rVV10 single point on a slab in our DFT code, with a search for lower electronic states, 2 runs (96 to 118 atoms): 138 to 267 s each on 16 vCPUs (AMD EPYC, Intel Xeon).", "optB88-vdW single point on a slab in our DFT code, with a search for lower electronic states, 2 runs (96 to 118 atoms): 26 to 48 s each on 16 vCPUs (AMD EPYC).", "RPBE single point on a slab in our DFT code, with a search for lower electronic states, 2 runs (96 to 118 atoms): 19 to 31 s each on 16 vCPUs (AMD EPYC).", "searches for saddles and their ends with a learned potential, and not DFT (118 atoms): 53 s on one shared H100.", "rev-vdW-DF2 force constants of an adsorbate by finite differences in our DFT code, 4 runs (118 atoms): 536 to 1,509 s each on 16 vCPUs (AMD EPYC, Intel Xeon)."]}